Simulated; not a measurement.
{"formula": "CuMgScTe3", "space_group": "P2_1/m", "property": "orbital make-up of the electronic states", "method": {"name": "r²SCAN+rVV10, with Löwdin's projections of the states", "program": "our DFT code", "known_error": "In our tests on 61 crystals, our DFT code and VASP agreed within 0.05 eV on a centre and 1 point on a share nine times in ten, but another choice of orbitals often changes a share by 10 to 60% of itself, and typically moves a centre by 0.1 eV, or by 0.3 for an early metal's d and 0.7 for a metal's p."}, "notes": ["Our DFT code projects the states on free atoms' orbitals, made orthogonal by Löwdin's method, and our own script averages over energy, so counts and shares are approximate.", "A shell's centre is the mean energy of the middle 80% of its filled states, over all its element's atoms, and its marks are the means around their 10% and 90% points. Its count includes its share of the bonds, so a formally empty shell has one too.", "Energies are from the valence-band top, and states are counted down to −12 eV, or −17 for Sc 3d, Te 5s and Te 5p. A shell may have gaps between its marks, so its centre is a mean and needn't be a level. Weight in a distant band can pull a mark far out, and the centre too.", "The shares of the highest filled and the lowest empty state are means over any states that are degenerate with them. Those within 0.3 eV can differ, since a flatter band nearby can outweigh that state.", "The rest of the states lies in shells that aren't named, such as most elements' outer s, or in no orbital, as between the atoms. Most metals' empty p shells aren't projected on, so their neighbours' counts and shares take in part of that weight.", "The d shell of Sc is wide enough to take in part of the neighbours' states, so its weight in the filled states can be too high.", "These states are calculated without spin–orbit coupling, which would split Te 5p.", "The remaining notes are on the crystal's structure and ground state.", "r²SCAN+rVV10 puts Cu's and Ag's filled d levels too high, so such a compound's gap is typically 0.6 to 1.1 eV too narrow, and can close.", "With spin–orbit coupling a gap in r²SCAN+rVV10 is usually too narrow, so it needn't be nearer the real one than the gap without."], "structure": {"cell": {"a": 7.963, "b": 4.016, "c": 9.65, "beta": 101.85}, "sites": [["Cu", "2e", 0.0738, 0.25, 0.0751], ["Mg", "2e", 0.1995, 0.25, 0.7858], ["Sc", "2e", 0.6761, 0.25, 0.6742], ["Te", "2e", 0.07, 0.25, 0.3452], ["Te", "2e", 0.5953, 0.25, 0.3545], ["Te", "2e", 0.7303, 0.25, 0.9798]], "relaxed_in": "r²SCAN+rVV10", "starting_structure": "a calculated one from the Open Quantum Materials Database"}, "values": {"filled_shells": {"Cu 3d": {"electrons_per_atom": 9.8, "centre_eV": -2.7, "lower_mark_eV": -3.9, "upper_mark_eV": -1.4}, "Sc 3d": {"electrons_per_atom": 1.7, "centre_eV": -2.64, "lower_mark_eV": null, "upper_mark_eV": -1.1}, "Te 5s": {"electrons_per_atom": 1.8, "centre_eV": -11.42, "lower_mark_eV": -12.1, "upper_mark_eV": -8.7}, "Te 5p": {"electrons_per_atom": 4.9, "centre_eV": -2.99, "lower_mark_eV": -5.1, "upper_mark_eV": -1.0}}, "shares_within_0.3_eV_of_the_valence_band_top_percent": {"Te 5p": 71, "Cu 3d": 20, "Sc 3d": 5, "the rest": 3}, "shares_within_0.3_eV_of_the_conduction_band_bottom_percent": {"Sc 3d": 68, "Te 5p": 8, "Cu 3d": 1, "Te 5s": 1, "the rest": 22}, "shares_of_the_highest_filled_state_percent": {"Te 5p": 67, "Cu 3d": 25, "Sc 3d": 6, "the rest": 2}, "shares_of_the_lowest_empty_state_percent": {"Sc 3d": 84, "Te 5p": 4, "Cu 3d": 1, "the rest": 11}}, "ground_state": {"method": "r²SCAN+rVV10", "program": "our DFT code", "energy_above_hull_meV_per_atom": 78, "magnetic_order": "none"}, "notes_on_the_results": {"notes": ["Part of Sc 3d lies far down, among the s bands, which pull its lower mark down to −7.5 eV, so that isn't given as a value."]}, "run_times": {"this_property": ["Our DFT code, r²SCAN+rVV10 single point with density of states (12 atoms, 84 k-points, 588-point k-mesh for the density of states): 34 s on 16 vCPUs (AMD EPYC)."]}}